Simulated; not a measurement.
{"formula": "ScMn2Si2", "space_group": "I4/mmm", "property": "orbital make-up of the electronic states", "method": {"name": "r²SCAN, with Löwdin's projections of the states", "program": "our DFT code", "known_error": "In our tests on 61 crystals, our DFT code and VASP agreed within 0.05 eV on a centre and 1 point on a share nine times in ten, but another choice of orbitals often changes a share by 10 to 60% of itself, and typically moves a centre by 0.1 eV, or by 0.3 for an early metal's d and 0.7 for a metal's p."}, "notes": ["Our DFT code projects the states on free atoms' orbitals, made orthogonal by Löwdin's method, and our own script averages over energy, so counts and shares are approximate.", "A shell's centre is the mean energy of the middle 80% of its filled states, over all its element's atoms, and its marks are the means around their 10% and 90% points. Its count includes its share of the bonds, so a formally empty shell has one too.", "Energies are from the Fermi level, and states are counted down to −12 eV, or −17 for Sc 3d and Si 3p. A shell may have gaps between its marks, so its centre is a mean and needn't be a level. Weight in a distant band can pull a mark far out, and the centre too.", "Densities of states are of both spins, and are converged to about 5%, except beside narrow peaks and in dips. Those at the Fermi level are averaged over about 0.1 eV, so beside a steep edge they take in its tail.", "The rest of the states lies in shells that aren't named, such as most elements' outer s, or in no orbital, as between the atoms. Most metals' empty p shells aren't projected on, so their neighbours' counts and shares take in part of that weight.", "The d shell of Sc is wide enough to take in part of the neighbours' states, so its weight in the filled states and at the Fermi level can be too high.", "The remaining notes are on the crystal's structure and ground state.", "r²SCAN can give a metal moments that are too large, or that the real one lacks, and can choose the wrong order."], "structure": {"cell": {"a": 3.761, "c": 10.376}, "sites": [["Sc", "2a", 0, 0, 0], ["Mn", "4d", 0, 0.5, 0.25], ["Si", "4e", 0, 0, 0.387]], "relaxed_in": "r²SCAN", "starting_structure": "a calculated one from the Open Quantum Materials Database"}, "values": {"filled_shells": {"Sc 3d": {"electrons_per_atom": 1.9, "centre_eV": -2.08, "lower_mark_eV": -6.5, "upper_mark_eV": -0.3}, "Mn 3d": {"electrons_per_atom": 5.9, "centre_eV": -2.14, "lower_mark_eV": -4.2, "upper_mark_eV": -0.7}, "Si 3p": {"electrons_per_atom": 3.2, "centre_eV": -3.53, "lower_mark_eV": -6.4, "upper_mark_eV": -1.3}}, "states_at_the_fermi_level_per_eV_per_atom": 0.39, "mean_states_per_eV_per_atom_in_ranges_from_the_fermi_level": {"−1.5 to 0 eV": 0.8, "−0.3 to 0 eV": 0.52, "0 to 0.3 eV": 0.35, "0 to 1.5 eV": 0.54}, "shares_at_the_fermi_level_percent": {"Mn 3d": 58, "Sc 3d": 20, "Si 3p": 11, "the rest": 10}, "states_at_the_fermi_level_per_eV_per_atom_of_its_element": {"Sc 3d": 0.39, "Mn 3d": 0.57, "Si 3p": 0.11}}, "ground_state": {"method": "r²SCAN", "program": "our DFT code", "energy_above_hull_meV_per_atom": 0, "magnetic_order": "antiferromagnetic"}, "notes_on_the_results": {"notes": ["Within 1.5 eV of the Fermi level the density of states, per eV and atom and averaged over about 0.1 eV, is highest (1.33) at −1.30 eV. Within 1.5 eV of the Fermi level it is lowest (0.32) at +0.50 eV."]}, "run_times": {"this_property": ["Our DFT code, r²SCAN single point with density of states (10 atoms, 400 k-points, 2,268-point k-mesh for the density of states, spin-polarised): 23 s on 16 vCPUs (AMD EPYC)."]}}